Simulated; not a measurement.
{"formula": "Y(OH)3", "space_group": "P6_3/m", "property": "electronic permittivity and Born charges", "method": {"name": "HSE06 perturbation theory, with the ions held, on the structure from r²SCAN", "program": "dft", "known_error": "In our tests of HSE06 on 19 crystals without moments, the electronic permittivity was typically 2% from the measured one, and at worst 35% too low, but no tested crystal was molecular or hydrogen-bonded."}, "notes": ["The indices and the reflectance, at normal incidence, hold well below the gap and above the vibrations, and the polarisability is by Clausius and Mossotti's relation. A single permittivity is a mean over directions, and the single index and the reflectance follow from the mean electronic permittivity. The principal indices are listed lowest first, and the birefringence is their spread.", "Tensors have x along a and y in the plane of a and b, and a Born tensor is that of the atom at its site's listed position, with a row for each direction of the field.", "The structure's stability wasn't tested in HSE06.", "The remaining notes are on the crystal's structure and ground state.", "The gap in r²SCAN is typically 20 to 30% too narrow, by our tests."], "caution": "The crystal's structure or ground state is in some doubt; see the notes after the results.", "structure": {"cell": {"a": 6.28, "c": 3.532}, "sites": [["Y", "2c", "1/3", "2/3", 0.25], ["O", "6h", 0.396, 0.0846, 0.25], ["H", "6h", 0.2767, 0.1381, 0.25]], "relaxed_in": "r²SCAN", "starting_structure": "a measured one from the Crystallography Open Database"}, "values": {"electronic_permittivity": 3.0, "refractive_index": 1.73, "principal_refractive_indices": [1.716, 1.716, 1.765], "birefringence": 0.049, "reflectance_below_the_gap": 0.072, "electronic_polarisability_Å3_per_formula_unit": 5.76, "electronic_permittivity_tensor": [[2.94, 0, 0], [0, 2.94, 0], [0, 0, 3.12]], "born_charges_e": [{"site": "Y", "mean": 3.58, "tensor": [[3.44, 0, 0], [0, 3.44, 0], [0, 0, 3.86]]}, {"site": "O", "mean": -1.56, "tensor": [[-1.11, -0.07, 0], [-0.06, -1.82, 0], [0, 0, -1.76]]}, {"site": "H", "mean": 0.37, "tensor": [[0.22, -0.04, 0], [-0.06, 0.42, 0], [0, 0, 0.47]]}]}, "ground_state": {"method": "r²SCAN", "program": "dft", "energy_above_hull_meV_per_atom": 0, "magnetic_order": "none"}, "notes_on_the_results": {"notes": ["The remaining notes are on the crystal's structure and ground state.", "Learned potentials relaxed some other structures of this formula and put them higher, and DFT didn't calculate them, so one may still be lower."]}, "run_times": {"this_property": ["HSE06 single point (14 atoms, 36 k-points): 7 s on 16 vCPUs (AMD EPYC).", "HSE06 DFPT permittivity and Born charges with their ground state (14 atoms, 36 k-points, further k-points of its own for the field's response): 24 s on 16 vCPUs (AMD EPYC).", "Together these used 8.3 vCPU-minutes."]}}